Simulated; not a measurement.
{"step": "SiBr2I2* → SiBrI2* + Br*", "face": "NbSi₂(10-12)", "about": "Part of a network of reactions for the thermal atomic layer deposition of NbSi2 on itself. The slab was cut from the crystal at rev-vdW-DF2's lattice (a = 4.810, c = 6.607 Å), and is 7.6 Å thick, with its lowest 52% of atoms held and Si outermost. In rev-vdW-DF2 it had the lowest surface energy, by only 1 to 3%, of 24 endings of 6 low-index faces that aren't polar, each in its smallest cell, at chemical potentials midway between those of the film's equilibria with its two neighbouring solids. In rev-vdW-DF2's tests of this slab with Cl, CO and an adatom, a finer k-mesh than the energies' moved an energy of adsorption by up to 0.006 eV (0.5%), a wider cell (where the site was the same) by 0.01 eV (1.0%), and more held layers by 0.03 eV (2.5%), where the percentages are of those energies' mean size.", "method": "Plane-wave PAW DFT in our DFT code. rev-vdW-DF2 made the structures and vibrations, from starts that learned potentials proposed, and r²SCAN+rVV10, optB88-vdW and RPBE are single points on those structures. optB88-vdW is close kin to rev-vdW-DF2, so their agreement shows little, and RPBE has no dispersion, so it binds large fragments too weakly. A star marks what is adsorbed. Each fragment is alone in its cell on a clean face, where a film that grows is crowded and rough. Energies are electronic, with no zero-point energy unless they say so. The slab is Nb27Si60, with its lowest 45 atoms held, in a cell of 1.53 nm² by 27.5 Å, with a dipole correction. Its k-mesh is 2×2 shifted for structures and 3×3 shifted for energies, which are extrapolated from a Gaussian smearing of 0.2 eV. Each energy had a search for lower electronic states. rev-vdW-DF2's also tested for a magnet, and the other methods have spin only where it found one. Wavenumbers are with the slab held still, so by the reduced mass the stretch of a bond to one of its atoms is too low, by up to about half where that atom is much the lighter. Reactants and products are each at their lowest found, and apart, from runs that aren't among those timed here. For a metal complex that any cycle doses, a whole silane, H2, O2, O3 and N2O, that is only among the forms in which it lands from the gas. Free molecules and solids were relaxed in rev-vdW-DF2 too, in cells and meshes of their own, and each method has one cutoff for them and the slab. Atoms count as bonded within 1.22 times the sum of their covalent radii plus 0.1 Å, and hollows of different stacking aren't told apart.", "search": "The learned potential PET-MAD began 36 scans and 80 guesses with the bonds half made, and refined the lowest. Another learned potential climbed from 32 copies of the lowest tops. DFT tried 3 of the lowest paths, and a lower one may exist. Moves between sites and conformers are taken to be faster than the step. One calculator jumped between all these structures, which is the likely cause of any warning on its trajectory's energy.", "known_errors": ["Against 15 barriers of small molecules on Ru, Rh, Ir and NiAl, derived from measurements (three are those of functionals that match molecular beams, one of them RPBE), the mean absolute error was 0.41 eV (46% of the mean size) in rev-vdW-DF2, 0.50 (55%) in r²SCAN+rVV10, 0.35 (39%) in optB88-vdW and 0.16 (18%) in RPBE. On average rev-vdW-DF2 put the 7 from the gas 0.56 eV (77%) too low, the 5 splittings on the surface 0.29 eV (31%) too low and the 3 recombinations 0.28 eV (22%) too high. In rev-vdW-DF2, 29 differences between them of over 0.2 eV (0.87 on average) were 58% off, and 86% had the right sign. So rev-vdW-DF2 missed our pass mark (0.2 eV and 25%, with differences under 50% off and 85% right in sign). RPBE met it. Trends between faces are barely tested. No measured case had a halogen, a precursor or a large ligand, or was on Mo or a silicide.", "A random 162 steps were searched again on PET-MAD alone, about three times as hard and from another seed. In rev-vdW-DF2 its top was over 0.1 eV lower (about 14% of a typical barrier) in 24, and that much higher in 11. Only 10 of the lower ones were converged saddles that lead to the products, and those were at most 0.5 eV lower.", "As a test of the program alone, VASP made r²SCAN+rVV10 single points on the same structures for 1099 steps of smaller fragments without spin. Its barriers differed from our DFT code's by a mean 0.004 eV (0.6% of their mean size), and by at most 0.03."], "outcome": "The top is a saddle that was converged on DFT's forces, with a negative curvature along its mode. DFT relaxations from its two sides gave the structures before and after it. Those could stop at 0.05 eV/Å, so either may be a shelf and no true minimum.", "top_above_the_reactants_eV": {"rev-vdW-DF2": 0.07, "r²SCAN+rVV10": 0.21, "optB88-vdW": 0.07, "RPBE": 0.14, "range": "0.14 eV, 114% of their mean size (0.14 eV without RPBE)"}, "top_above_the_free_molecule_eV": {"rev-vdW-DF2": -0.71, "r²SCAN+rVV10": -0.53, "optB88-vdW": -0.76, "RPBE": 0.46, "range": "1.22 eV, 198% of their mean size (0.23 eV without RPBE)", "signs": "differ, but only by RPBE's"}, "reaction_energy_eV": {"rev-vdW-DF2": -1.57, "r²SCAN+rVV10": -1.56, "optB88-vdW": -1.48, "RPBE": -1.22, "range": "0.35 eV, 24% of their mean size (0.09 eV without RPBE)", "signs": "agree"}, "rates": {"about": "By transition-state theory, at kT/h over the highest in free energy of the top and the two sides, with no tunnelling, diffusion or count of equivalent paths. Where two fragments meet, a constant is per site, and is to be multiplied by both coverages. The adsorbate's atoms vibrate harmonically on a rigid slab, with imaginary modes and those under 50 cm⁻¹ raised to that, which understates the entropy of what is loosely bound.", "°C": [200, 300, 400], "forward": {"rev-vdW-DF2_zero_point_change_to_the_top_eV": -0.02, "rev-vdW-DF2_prefactor_over_the_top_at_300_°C_per_s": "4.1e+12", "log10_rate_constant_per_s": {"rev-vdW-DF2": [12.1, 12.2, 12.3], "r²SCAN+rVV10": [10.5, 10.9, 11.2], "optB88-vdW": [12.0, 12.1, 12.2], "RPBE": [11.4, 11.6, 11.8], "range": [1.6, 1.3, 1.1], "range_without_RPBE": [1.6, 1.3, 1.1]}}, "backward": {"rev-vdW-DF2_zero_point_change_to_the_top_eV": -0.01, "rev-vdW-DF2_prefactor_over_the_top_at_300_°C_per_s": "4.2e+12", "log10_rate_constant_per_s": {"rev-vdW-DF2": [-4.8, -1.7, 0.4], "r²SCAN+rVV10": [-6.3, -3.0, -0.6], "optB88-vdW": [-3.9, -1.0, 1.1], "RPBE": [-1.7, 0.8, 2.6], "range": [4.6, 3.8, 3.2], "range_without_RPBE": [2.4, 2.0, 1.7]}}, "from_the_gas": {"about": "Of an ideal gas that is trapped at every collision, and then either leaves or takes this step, on 15 sites a nm².", "collisions_per_site_and_s_at_10_Pa": [3800.0, 3500.0, 3200.0], "log10_chance_per_collision": {"rev-vdW-DF2": [0.0, 0.0, -0.1], "r²SCAN+rVV10": [-0.2, -0.6, -1.0], "optB88-vdW": [0.0, 0.0, -0.1], "RPBE": [-10.2, -9.2, -8.4], "range": [10.2, 9.2, 8.3], "range_without_RPBE": [0.2, 0.6, 0.9]}}}, "in_rev-vdW-DF2": {"apart": {"SiBr2I2*": "I to 1 Nb and 1 Si", "Br*": "Br to 1 Nb and 1 Si", "SiBrI2*": "Si to 1 Nb; I to 1 Nb and 1 Si"}, "along_the_path": {"before": {"eV_against_the_top_on_the_structures_mesh": -0.04, "parting_Si2–Br3_Å": 2.26, "bonded": "I to 1 Nb and 1 Si"}, "top": {"eV_against_the_top_on_the_structures_mesh": 0.0, "parting_Si2–Br3_Å": 2.35, "bonded": "Br to 1 Si; I to 1 Nb and 1 Si"}, "after": {"eV_against_the_top_on_the_structures_mesh": -1.83, "parting_Si2–Br3_Å": 4.11, "bonded": "Si to 2 Nb and 4 Si; Br to 1 Si; I to 1 Nb and 1 Si; I to 1 Si"}}, "at_the_top": {"bonds_to_the_slab_Å": {"Br3–Si(s)": [2.88], "I4–Si(s)": [2.77], "I4–Nb(s)": [2.92]}, "own_bonds_Å": {"Br1–Si2": 2.26, "Si2–Br3": 2.35, "Si2–I4": 2.86, "Si2–I5": 2.53}, "bader_charge_e": -0.41, "bader_charges_e": {"Br1": -0.59, "Si2": 1.34, "Br3": -0.55, "I4": -0.25, "I5": -0.35}, "work_function_eV": {"clean": 4.98, "with_it": 5.0}, "d_band_centre_of_the_bonded_atoms_when_clean_eV": 0.64, "largest_move_of_a_slab_atom_Å": 0.23, "wavenumbers_cm-1": "26i 18 23 29 30 41 55 68 75 88 105 118 283 323 400", "structure_Å": "Br1 0.00 0.00 5.87; Si2 -0.16 0.36 3.65; Br3 0.73 -1.57 2.67; I4 -2.55 0.48 2.08; I5 1.39 2.18 2.83; Si(s) 0.14 -0.87 -0.06; Nb(s) -1.65 0.86 -0.67; Si(s) -4.06 -0.36 -0.08"}}, "notes": ["SiBr2I2* is taken as it lands from the gas, with no full bond from its Si to the slab. A form with one may be much lower, and may be the one in which it lands on another face.", "Past the top further bonds part, to give SiBr* + Br* + 2 I*, so the path doesn't end at the equation's products, and any backward rate follows only from detailed balance.", "In RPBE the reactant lies above the free molecule at this structure, so that method's rates here mean little."], "run_times": ["a search for a fragment's poses with the learned potential PET-MAD (92 atoms): 442 s on 16 vCPUs (AMD EPYC).", "a search for a step's saddles with the learned potential PET-MAD (92 atoms): 4,312 s on 16 vCPUs (Intel Xeon).", "rev-vdW-DF2 search for a saddle and its ends in our DFT code, with the learned potential PET-MAD choosing the steps, 2 runs (92 atoms): 517 to 6,809 s each on 16 vCPUs (AMD EPYC, Intel Xeon).", "rev-vdW-DF2 relaxation of a slab in our DFT code (87 atoms): 33 s on 16 vCPUs (AMD EPYC).", "rev-vdW-DF2 single point on a slab in our DFT code, with a search for lower electronic states, 3 runs (87 to 92 atoms): 26 to 355 s each on 16 vCPUs (AMD EPYC, Intel Xeon).", "r²SCAN+rVV10 single point on a slab in our DFT code, with a search for lower electronic states, 2 runs (87 to 92 atoms): 167 to 297 s each on 16 vCPUs (AMD EPYC, Intel Xeon).", "optB88-vdW single point on a slab in our DFT code, with a search for lower electronic states, 2 runs (87 to 92 atoms): 56 to 63 s each on 16 vCPUs (AMD EPYC).", "RPBE single point on a slab in our DFT code, with a search for lower electronic states, 2 runs (87 to 92 atoms): 49 to 54 s each on 16 vCPUs (AMD EPYC, Intel Xeon).", "searches for saddles and their ends with a learned potential, and not DFT (92 atoms): 42 s on one shared H100.", "rev-vdW-DF2 force constants of an adsorbate by finite differences in our DFT code (92 atoms): 539 s on 16 vCPUs (Intel Xeon)."]}